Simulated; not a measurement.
{"formula": "Na5AuO4", "space_group": "C2/m", "property": "phonon spectrum", "method": {"name": "harmonic phonons by finite displacements in r²SCAN", "program": "The DFT code for the forces and phonopy 4.13 for the interpolation, with our own scripts for the force constants and sums", "known_error": "In our tests of r²SCAN on insulators without moments, the highest optical frequency at Γ, without any longitudinal shift, was typically 1.3% from the measured one (91 crystals) and the entropy at 298 K 1.2% (62), with nine in ten within about 6 and 4%, but one soft polar mode was 30% too low."}, "notes": ["The force constants are from frozen waves at 6 distinct wavevectors, on a superlattice that is at least 10 Å across.", "The LO–TO splitting is from Born charges and ε∞ found by perturbation theory with r²SCAN.", "The optical frequencies at Γ are without the shift of the longitudinal modes.", "The sums over the modes are given whether or not the crystal survives to each temperature, and leave out anharmonicity and thermal expansion.", "An instability between the calculated wavevectors could be missed, as could a weak one to a uniform strain.", "The Debye temperature is that of a Debye spectrum with the same mean frequency, and can lie far from the usual one, which rests on the sound waves.", "The dispersion's lines are in the reciprocal axes of the conventional cell, and run from Γ up to the wave that doubles the primitive cell. A point with * is interpolated, which is least sure for the lowest branches, and can make a real mode imaginary. At ζ = 0 the longitudinal modes have their shift for that direction.", "Wavevectors q are in the reciprocal axes of the conventional cell. After ≡ comes the shortest equivalent one.", "The values leave out spin–orbit coupling.", "The remaining notes are on the crystal's structure and ground state.", "In our tests on compounds of Rh, Ir, Pd, Pt or Au with oxygen or a halogen, the gap in r²SCAN was typically 30 to 50% narrower than HSE06's, which may itself be too wide."], "values": {"has_imaginary_modes": false, "highest_frequency_cm-1": 594, "optical_frequencies_at_gamma_cm-1": [116, 145, 161, 162, 165, 170, 196, 196, 205, 223, 227, 246, 272, 276, 292, 297, 321, 335, 353, 363, 429, 432, 435, 491, 496, 508, 556], "highest_longitudinal_frequency_at_gamma_cm-1": 594, "frequencies_at_zone_boundary_cm-1": {"q = (1, 0, 0) ≡ (0, 1, 0)": [47, 76, 89, 107, 115, 118, 154, 170, 188, 193, 208, 209, 215, 245, 253, 260, 272, 293, 297, 323, 323, 338, 376, 433, 438, 450, 494, 506, 563, 585], "q = (1/2, 1/2, 1/2)": [57, 60, 101, 121, 131, 151, 153, 154, 162, 170, 183, 193, 236, 243, 252, 254, 274, 290, 328, 333, 348, 351, 363, 430, 435, 438, 495, 508, 536, 555], "q = (0, 0, 1/2)": [77, 78, 101, 111, 112, 167, 168, 169, 179, 186, 213, 214, 216, 218, 224, 259, 263, 268, 312, 348, 352, 356, 379, 405, 427, 459, 489, 511, 551, 575], "q = (1/2, 1/2, 0)": [77, 90, 99, 116, 120, 153, 156, 173, 174, 187, 189, 206, 217, 233, 238, 255, 261, 277, 326, 340, 348, 362, 378, 407, 429, 443, 487, 529, 548, 551], "q = (1, 0, 1/2) ≡ (0, 1, 1/2)": [89, 100, 110, 116, 133, 141, 154, 160, 164, 164, 187, 199, 218, 231, 252, 254, 259, 286, 326, 340, 353, 361, 376, 407, 428, 437, 504, 505, 541, 554]}, "dispersion_cm-1": {"(ζ, 0, 0)": {"ζ = 0": [0, 0, 0, 119, 160, 161, 162, 169, 172, 196, 196, 207, 223, 227, 246, 272, 276, 292, 304, 321, 335, 353, 374, 429, 432, 445, 496, 508, 556, 565], "ζ = 1/2*": [80, 80, 97, 121, 123, 152, 163, 169, 171, 186, 187, 208, 217, 224, 240, 261, 265, 275, 330, 338, 344, 365, 377, 405, 429, 444, 484, 534, 545, 552], "ζ = 1": [47, 76, 89, 107, 115, 118, 154, 170, 188, 193, 208, 209, 215, 245, 253, 260, 272, 293, 297, 323, 323, 338, 376, 433, 438, 450, 494, 506, 563, 585]}, "(0, ζ, 0)": {"ζ = 0": [0, 0, 0, 116, 145, 161, 165, 169, 170, 196, 205, 210, 223, 227, 246, 272, 286, 292, 297, 321, 335, 353, 363, 432, 435, 438, 491, 508, 556, 594], "ζ = 1/2*": [18, 47, 78, 111, 131, 133, 161, 166, 179, 198, 203, 209, 216, 246, 248, 270, 271, 296, 297, 321, 329, 344, 372, 433, 436, 444, 492, 508, 559, 590], "ζ = 1": [47, 76, 89, 107, 115, 118, 154, 170, 188, 193, 208, 209, 215, 245, 253, 260, 272, 293, 297, 323, 323, 338, 376, 433, 438, 450, 494, 506, 563, 585]}, "(0, 0, ζ)": {"ζ = 0": [0, 0, 0, 117, 161, 162, 165, 169, 169, 196, 196, 205, 223, 227, 246, 272, 276, 292, 301, 321, 335, 353, 373, 429, 432, 442, 496, 508, 556, 572], "ζ = 1/4*": [45, 49, 73, 111, 138, 163, 165, 170, 177, 196, 199, 211, 224, 226, 233, 258, 270, 279, 316, 326, 347, 360, 368, 420, 428, 452, 492, 510, 553, 574], "ζ = 1/2": [77, 78, 101, 111, 112, 167, 168, 169, 179, 186, 213, 214, 216, 218, 224, 259, 263, 268, 312, 348, 352, 356, 379, 405, 427, 459, 489, 511, 551, 575]}}, "density_of_states": {"bin_width_cm-1": 40, "percent_of_modes": [1, 5, 8, 10, 13, 11, 11, 5, 10, 4, 8, 2, 6, 5, 2]}, "mean_frequency_cm-1": 278, "mean_frequency_by_element_cm-1": {"Na": 217, "Au": 138, "O": 389}, "debye_temperature_of_the_mean_frequency_K": 533, "widest_gap_cm-1": 24, "branch_groups": [{"branches": 26, "range_cm-1": [0, 459], "kinetic_energy_percent": {"Na": 58, "O": 32, "Au": 11}}, {"branches": 4, "range_cm-1": [483, 594], "kinetic_energy_percent": {"O": 93}}], "zero_point_energy_meV_per_atom": 51.7, "vibrational_free_energy_meV_per_atom": {"50 K": 51, "100 K": 49, "200 K": 38, "298 K": 18, "600 K": -83, "1000 K": -275}, "vibrational_entropy_J_per_K_mol_atoms": {"50 K": 1.6, "100 K": 6.2, "200 K": 15.8, "298 K": 23.6, "600 K": 39.5, "1000 K": 51.9}, "isochoric_heat_capacity_J_per_K_mol_atoms": {"50 K": 3.6, "100 K": 10.0, "200 K": 17.8, "298 K": 21.0, "600 K": 23.8, "1000 K": 24.5}, "isochoric_specific_heat_at_298_K_J_per_g_K": 0.56, "mean_on_site_force_constant_N_per_m": {"Na": 73, "Au": 397, "O": 158}, "rms_displacement_along_one_axis_at_298_K_Å": {"Na": 0.115, "Au": 0.08, "O": 0.1}, "rms_displacement_along_one_axis_at_0_K_Å": {"Na": 0.063, "Au": 0.031, "O": 0.059}, "rms_displacement_by_axis_at_298_K_Å": {"Na": {"a": 0.118, "b": 0.112, "c": 0.12}, "Au": {"a": 0.083, "b": 0.077, "c": 0.086}, "O": {"a": 0.108, "b": 0.09, "c": 0.11}}}, "structure": {"cell": {"a": 5.478, "b": 10.196, "c": 5.494, "beta": 108.58}, "sites": [["Na", "2a", 0, 0, 0], ["Na", "4g", 0, 0.2961, 0], ["Na", "4h", 0, 0.1888, 0.5], ["Au", "2d", 0, 0.5, 0.5], ["O", "8j", 0.2225, 0.3601, 0.7329]], "relaxed_in": "r²SCAN", "starting_structure": "a calculated one, made by putting other elements into a structure from the Materials Project or the Crystallography Open Database and relaxing it with the learned potential PET-OMat"}, "ground_state": {"method": "r²SCAN", "program": "dft", "energy_above_hull_meV_per_atom": 0, "magnetic_order": "none"}, "notes_on_the_results": {"notes": ["The zone's boundary is listed only where a wave doubles the cell. The softest mode there has 57% of its kinetic energy on Na and 43% on O."]}, "run_times": {"this_property": ["r²SCAN single point, 23 runs (10 atoms, 192 k-points): 15 to 33 s each on 4 vCPUs, summing to 9.5 min.", "r²SCAN single point, 60 runs (20 atoms, 96 k-points): 9 to 32 s each on 16 vCPUs, summing to 14 min.", "r²SCAN DFPT permittivity and Born charges with their ground state (10 atoms, 5×5×5 k-mesh, further k-points of its own for the field's response): 12 s on 16 vCPUs (AMD EPYC).", "phonopy, phonon spectrum and thermal properties from given force constants (10 atoms): 4 s on 4 vCPUs (AMD EPYC).", "phonopy, phonon density of states from given force constants (10 atoms): 3 s on 4 vCPUs (AMD EPYC).", "phonopy, phonon dispersion from given force constants (10 atoms): 1 s on 4 vCPUs (AMD EPYC).", "Together these used 4.6 vCPU-hours."]}}